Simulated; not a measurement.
{"formula": "MgNi2Sb", "space_group": "Fm-3m", "property": "orbital make-up of the electronic states", "method": {"name": "r²SCAN, with Löwdin's projections of the states", "program": "our DFT code", "known_error": "In our tests on 61 crystals, our DFT code and VASP agreed within 0.05 eV on a centre and 1 point on a share nine times in ten, but another choice of orbitals often changes a share by 10 to 60% of itself, and typically moves a centre by 0.1 eV, or by 0.3 for an early metal's d and 0.7 for a metal's p."}, "notes": ["Our DFT code projects the states on free atoms' orbitals, made orthogonal by Löwdin's method, and our own script averages over energy, so counts and shares are approximate.", "A shell's centre is the mean energy of the middle 80% of its filled states, over all its element's atoms, and its marks are the means around their 10% and 90% points. Its count includes its share of the bonds, so a formally empty shell has one too.", "Energies are from the Fermi level, and states are counted down to −12 eV, or −17 for Sb 5s and Sb 5p. A shell may have gaps between its marks, so its centre is a mean and needn't be a level. Weight in a distant band can pull a mark far out, and the centre too.", "Densities of states are of both spins, and are converged to about 5%, except beside narrow peaks and in dips. Those at the Fermi level are averaged over about 0.1 eV, so beside a steep edge they take in its tail.", "The rest of the states lies in shells that aren't named, such as most elements' outer s, or in no orbital, as between the atoms. Most metals' empty p shells aren't projected on, so their neighbours' counts and shares take in part of that weight.", "These states are calculated without spin–orbit coupling, which would split Sb 5p."], "caution": "The crystal's structure or ground state is in some doubt; see the notes after the results.", "values": {"filled_shells": {"Ni 3d": {"electrons_per_atom": 9.1, "centre_eV": -1.91, "lower_mark_eV": -3.4, "upper_mark_eV": -0.8}, "Sb 5s": {"electrons_per_atom": 1.6, "centre_eV": -11.02, "lower_mark_eV": -12.1, "upper_mark_eV": -6.7}, "Sb 5p": {"electrons_per_atom": 4.1, "centre_eV": -4.93, "lower_mark_eV": -7.0, "upper_mark_eV": -1.8}}, "states_at_the_fermi_level_per_eV_per_atom": 0.39, "mean_states_per_eV_per_atom_in_ranges_from_the_fermi_level": {"−1.5 to 0 eV": 0.84, "−0.3 to 0 eV": 0.49, "0 to 0.3 eV": 0.35, "0 to 1.5 eV": 0.21}, "shares_at_the_fermi_level_percent": {"Ni 3d": 60, "Sb 5p": 23, "Sb 5s": 3, "the rest": 13}, "states_at_the_fermi_level_per_eV_per_atom_of_its_element": {"Ni 3d": 0.47, "Sb 5s": 0.054, "Sb 5p": 0.36}}, "structure": {"cell": {"a": 6.111}, "sites": [["Mg", "4a", 0, 0, 0], ["Ni", "8c", 0.25, 0.25, 0.25], ["Sb", "4b", 0.5, 0.5, 0.5]], "relaxed_in": "r²SCAN", "starting_structure": "a measured one from the Crystallography Open Database"}, "ground_state": {"method": "r²SCAN", "program": "our DFT code", "energy_above_hull_meV_per_atom": 127, "magnetic_order": "none"}, "notes_on_the_results": {"notes": ["Within 1.5 eV of the Fermi level the density of states, per eV and atom and averaged over about 0.1 eV, is highest (2.56) at the lower end of that range. Within 1.5 eV of the Fermi level it is lowest (0.084) at +1.00 eV.", "The remaining notes are on the crystal's structure and ground state.", "Learned potentials relaxed some other structures of this formula and put them higher, and DFT didn't calculate them, so one may still be lower."]}, "run_times": {"this_property": ["Our DFT code, r²SCAN single point with density of states (4 atoms, 10×10×10 k-mesh, 19×19×19 k-mesh for the density of states): 10 s on 4 vCPUs (AMD EPYC)."]}}